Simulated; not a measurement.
{"formula": "Ag2MnF6", "space_group": "P4_2/mnm", "property": "electronic permittivity and Born charges", "method": {"name": "HSE06 perturbation theory, with the ions held, on the structure from r²SCAN+U (U = 1.7 eV on Mn), in its magnetic order", "program": "dft", "known_error": "In our tests of HSE06 on 15 magnetic insulators, beside four in which it gave no value or didn't finish, the electronic permittivity was typically 6% from the measured one, and no crystal's mean error was much over 10%, except in two compounds of Eu, whose values were 20 and 51% too high."}, "notes": ["The indices and the reflectance, at normal incidence, hold well below the gap and above the vibrations, and the polarisability is by Clausius and Mossotti's relation. A single permittivity is a mean over directions, and the single index and the reflectance follow from the mean electronic permittivity. The principal indices are listed lowest first, and the birefringence is their spread.", "Tensors have x along a and y in the plane of a and b, and a Born tensor is that of the atom at its site's listed position, with a row for each direction of the field. An element's sites are numbered in the structure's order.", "The structure's stability wasn't tested in HSE06.", "The remaining notes are on the crystal's structure and ground state.", "In our tests on five chlorides and bromides, the gap in r²SCAN with a U was up to 1.5 eV too narrow. We have tested no fluoride, whose gap may be several eV too narrow.", "r²SCAN+U can choose the wrong magnetic order, or give one to a crystal that really has none."], "caution": "Some of these results are doubtful; see the notes after them.", "structure": {"cell": {"a": 5.097, "c": 10.117}, "sites": [["Ag", "4e", 0, 0, 0.3409], ["Mn", "2a", 0, 0, 0], ["F", "4f", 0.2529, 0.2529, 0], ["F", "8j", 0.3241, 0.3241, 0.369]], "relaxed_in": "r²SCAN+U (U = 1.7 eV on Mn)", "starting_structure": "a calculated one from the Alexandria database"}, "values": {"electronic_permittivity": 3.21, "refractive_index": 1.79, "principal_refractive_indices": [1.753, 1.811, 1.811], "birefringence": 0.059, "reflectance_below_the_gap": 0.08, "electronic_polarisability_Å3_per_formula_unit": 13.3, "electronic_permittivity_tensor": [[3.28, 0, 0], [0, 3.28, 0], [0, 0, 3.07]], "born_charges_e": [{"site": "Ag", "mean": 1.37, "tensor": [[1.3, 0.05, 0], [0.05, 1.3, 0], [0, 0, 1.53]]}, {"site": "Mn", "mean": 3.84, "tensor": [[3.86, 0.37, 0], [0.37, 3.86, 0], [0, 0, 3.78]]}, {"site": "F1", "mean": -1.11, "tensor": [[-1.4, -0.94, 0], [-0.94, -1.4, 0], [0, 0, -0.53]]}, {"site": "F2", "mean": -1.09, "tensor": [[-0.91, -0.45, -0.5], [-0.45, -0.91, -0.5], [-0.38, -0.38, -1.44]]}]}, "ground_state": {"method": "r²SCAN+U", "program": "dft", "energy_above_hull_meV_per_atom": 0, "magnetic_order": "ferromagnetic"}, "notes_on_the_results": {"notes": ["Where the gap without exact exchange is narrow or closed, as it is here, HSE06's electronic permittivity can be far off."]}, "run_times": {"this_property": ["HSE06 single point (18 atoms, 36 k-points, spin-polarised): 26 s on 16 vCPUs (AMD EPYC).", "HSE06 DFPT permittivity and Born charges with their ground state (18 atoms, 36 k-points, further k-points of its own for the field's response, spin-polarised): 9.7 min on 32 vCPUs (Intel Xeon).", "Together these used 5.3 vCPU-hours."]}}